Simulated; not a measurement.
{"formula": "K3Ag4F12", "space_group": "Im-3", "property": "relaxed structure and formation energy", "method": {"name": "r²SCAN", "program": "dft", "known_error": "On oxides and halides in our tests, it missed measured formation enthalpies by 0.07 eV per atom and volumes by 1% on average. Its competing phases and elements may have used any of our builds. Put on one zero, their energies agreed within 0.13 meV per atom in nine of ten, but about one magnetic run in fifty ended in another state."}, "notes": ["A learned potential took the relaxation's first steps, and DFT finished it. No distortion of lower symmetry was looked for, except any that an order of spins or orbitals brings, so the crystal may be unstable against one.", "In our tests the cohesive energies of 22 transition metals missed by 0.4 eV per atom on average, and a compound carries its elements' errors in proportion.", "The states at the Fermi level are averaged over about 0.1 eV.", "The formation energy is relative to bcc K, fcc Ag and F₂ molecules.", "Our list of phases has no other structure of this formula, so none was compared."], "caution": "Some of these results are doubtful; see the notes after them.", "structure": {"cell": {"a": 8.51}, "sites": [["K", "6b", 0, 0.5, 0.5], ["Ag", "8c", 0.25, 0.25, 0.25], ["F", "24g", 0, 0.2537, 0.2669]], "relaxed_in": "r²SCAN", "before_relaxation": {"source": "a calculated one from the Alexandria database", "space_group": "Im-3", "cell": {"a": 8.656}, "sites": [["K", "6b", 0, 0.5, 0.5], ["Ag", "8c", 0.25, 0.25, 0.25], ["F", "24g", 0, 0.2467, 0.2728]]}}, "values": {"formation_energy_eV_per_atom": -1.894, "energy_above_hull_meV_per_atom": 3, "cohesive_energy_eV_per_atom": 3.19, "band_gap_eV": 0.0, "states_at_fermi_level_per_eV_per_atom": 0.28, "unenhanced_sommerfeld_coefficient_mJ_per_K2_per_mol_of_atoms": 0.66, "density_g_per_cm3": 4.19, "volume_Å3_per_atom": 16.22, "magnetic_order": "none", "dimensions_of_bonding": 3, "is_polar": false, "nearest_neighbours_Å": {"Ag–F": 2.13, "K–F": 2.89}, "neighbours": {"K": "12 F (4 at 2.89, 4 at 2.93 and 4 at 3.09 Å) [KF₁₂ cuboctahedron]", "Ag": "6 F at 2.13 Å [AgF₆ octahedron, angles 85 to 95°]", "F": "2 Ag at 2.13 Å (172° apart) and 3 K (1 at 2.89, 1 at 2.93 and 1 at 3.09 Å)"}, "shortest_distances_of_other_pairs_Å": {"K–Ag": 3.68}, "lowest_mixture_of_other_formulas": [{"formula": "KAgF3", "space_group": "Pnma", "share_of_atoms": 0.526, "formation_energy_eV_per_atom": -2.051, "structure_is_from": "the Materials Project"}, {"formula": "KAgF4", "space_group": "I4/mcm", "share_of_atoms": 0.316, "formation_energy_eV_per_atom": -1.927, "structure_is_from": "the Materials Project"}, {"formula": "AgF2", "space_group": "Pbca", "share_of_atoms": 0.158, "formation_energy_eV_per_atom": -1.328, "structure_is_from": "the Materials Project"}], "energy_above_that_mixture_meV_per_atom": 3}, "notes_on_the_results": {"notes": ["The hull is built from a list of measured and predicted phases of these elements, in the same method. Most of those were relaxed by a learned potential and then loosely by DFT, which in a few left the potential's cell as it was. Where a further search of such a phase's structure and magnetic order ended lower and lowers the hull, that result counts.", "Through its 6 F, Ag shares corners with 6 Ag (Ag–F–Ag 172°). That count leaves out K.", "The relaxed crystal is itself among the listed phases, one from Alexandria.", "No lower state came from starting with parallel or opposed spins.", "By the formula's charges, there are holes on its Ag or its anions, which r²SCAN may spread too far. So the real crystal may have moments or a gap, as most other salts with such holes do in our calculations."]}, "run_times": {"relaxation_and_ground_state": ["The learned potential PET-MAD, first guess at the structure, which DFT may not use (19 atoms): 12 s on 4 vCPUs (Intel Xeon).", "r²SCAN single point, 5 runs (19 atoms): from 7 s (4×4×4 k-mesh, light settings) to 14 s (4×4×4 k-mesh, spin-polarised, light settings) on 4 vCPUs, summing to 50 s.", "r²SCAN single point, 6 runs (spin-polarised, light settings): from 8 s (38 atoms, 32 k-points) to 40 s (19 atoms, 4×4×4 k-mesh) on 16 vCPUs, summing to 1.9 min.", "r²SCAN relaxation, 2 runs (19 atoms, 5×5×5 k-mesh): 20 s (5 steps) and 45 s (6 steps) on 4 vCPUs (Intel Xeon).", "r²SCAN relaxation (19 atoms, 256 k-points, 2 steps): 6 s on 16 vCPUs (AMD EPYC).", "r²SCAN single point with band energies (19 atoms, 6×6×6 k-mesh, bands at 59 k-points): 26 s on 4 vCPUs (Intel Xeon 6975P-C).", "Together these used 43 vCPU-minutes."]}}